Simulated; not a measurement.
{"formula": "Pt4B", "space_group": "P4/nmm", "property": "Bader charges", "method": {"name": "r²SCAN, with Bader's analysis of the density", "program": "our DFT code", "known_error": "In our tests on over 100 crystals, our DFT code's and VASP's mean charges of an element differed by 0.01 e in the median, and by about 0.3 e at most, in perchlorates, where our DFT code's match a calculation with all the electrons."}, "notes": ["Sites are numbered by element in the order of the structure's list, and are given only where an element's atoms differ by 0.05 e or more.", "A Bader charge is not an oxidation state: in a salt it's usually smaller, and in an alloy it also counts how the atoms share the space.", "Our own script averages the atoms' charges, and gives any maximum of the density on a bond between two like atoms of a non-metal or metalloid to those atoms.", "Electrons between the atoms, as in an electride, count as an atom's unless the density has a maximum there.", "The values leave out spin–orbit coupling."], "values": {"mean_charges_e": {"Pt": -0.1, "B": 0.42}, "charges_of_unlike_sites_e": {"Pt1": -0.14, "Pt2": -0.07, "Pt3": -0.11}, "mean_basin_volumes_Å3": {"Pt": 15.9, "B": 6.2}}, "structure": {"origin_choice": 2, "cell": {"a": 3.815, "c": 9.567}, "sites": [["Pt", "2a", 0.75, 0.25, 0], ["Pt", "2c", 0.25, 0.25, 0.4953], ["Pt", "4f", 0.75, 0.25, 0.2774], ["B", "2c", 0.25, 0.25, 0.1442]], "relaxed_in": "r²SCAN", "starting_structure": "a calculated one from the Open Quantum Materials Database"}, "ground_state": {"method": "r²SCAN", "program": "our DFT code", "energy_above_hull_meV_per_atom": 61, "magnetic_order": "none"}, "repeats": [{"of": "Bader's analysis", "report": ["The program critic2 divided VASP's r²SCAN density of our DFT code's structure among the atoms by Bader's method.", "Bader charges, in e, as each element's mean: Pt −0.11 and B +0.44.", "Where an element's atoms differ, their charges by site are: Pt1 −0.15, Pt2 −0.07 and Pt3 −0.11."]}], "notes_on_the_results": {"notes": ["The remaining notes are on the crystal's structure and ground state.", "Another structure of this formula, one from our own calculations in space group Pmma, lies 44 meV per atom below the crystal."]}, "run_times": {"this_property": ["Our DFT code, r²SCAN single point with Bader charges (10 atoms, 648 k-points): 27 s on 4 vCPUs (AMD EPYC)."]}}